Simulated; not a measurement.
{"formula": "BaP3", "space_group": "C2/m", "property": "large polarons", "method": {"name": "r²SCAN+rVV10, by Fröhlich's model and Feynman's solution of it, from the band masses, the Born charges and the vibrations at Γ, with the response to a field in r²SCAN", "program": "dft", "known_error": "In our tests on six simple semiconductors and halides, the electrons' coupling lay within 20% of the value that follows from measurements in five (listed by Devreese, arXiv:cond-mat/0004497) and was half of it in CuCl (whose measured phonon we took from memory), and holes, edges of d or f bands and compounds of Pb, Bi or Po weren't tested."}, "notes": ["Masses are in electron masses, at the polar phonons' energy from each band edge, and α is the Fröhlich coupling. The model leaves out short-range forces, which can trap a carrier whatever its α.", "Here k is in the reciprocal vectors of the cell that is given."], "caution": "Some of these results are doubtful; see the notes after them.", "structure": {"cell": {"a": 11.673, "b": 7.665, "c": 4.765, "beta": 112.65}, "sites": [["Ba", "4i", 0.173, 0, 0.314], ["P", "4i", 0.408, 0, 0.0197], ["P", "8j", 0.0839, 0.2668, 0.7095]], "relaxed_in": "r²SCAN+rVV10", "starting_structure": "a calculated one from the Materials Project"}, "values": {"electron_frohlich_coupling": 0.698, "electron_polaron_binding_meV": 15, "electron_polaron_mass_m_e": 0.46, "hole_frohlich_coupling": 1.01, "hole_polaron_binding_meV": 21, "hole_polaron_mass_m_e": 0.88, "mean_longitudinal_polar_phonon_meV": 21}, "ground_state": {"method": "r²SCAN+rVV10", "program": "dft", "energy_above_hull_meV_per_atom": 0, "magnetic_order": "none"}, "notes_on_the_results": {"notes": ["ε∞ is 8.86 and ε₀ is 14.0, and 1/ε∞ − 1/ε₀, as a mean over directions, is 0.0414. The longitudinal polar modes that screen most lie between 18 and 25 meV.", "Electrons, at a point near k = (0.24, 0, −0.05): the conductivity mass is 0.40, and α uses ⟨√m⟩² = 0.42. Summed over the polar modes, α is 0.70, and with a mean phonon of 21 meV the length √(ħ/2mω) is 20.9 Å. The polaron is bound by 14.6 meV, and its mass is 0.46.", "Holes, at a point near k = (0.2, 0, 0.39): the conductivity mass is 0.69, and α uses ⟨√m⟩² = 0.88. Summed over the polar modes, α is 1.01, and with a mean phonon of 21 meV the length √(ħ/2mω) is 14.5 Å. The polaron is bound by 21.0 meV, and its mass is 0.88. With the band's anisotropy, the coupling is taken to add to the polaron's mass as α = 1.34 would in a round band. By direction and band, the masses run from about 0.30 to 3.0 or more, so one mass stands for them only roughly. Another valley, 0.08 eV further from the gap, is left out.", "With so narrow a calculated gap, ε∞ and a light band's mass can be far off, and the polarons' values with them.", "The remaining notes are on the crystal's structure and ground state.", "At its size, the gap in r²SCAN+rVV10 is typically 20 to 40% too narrow, by our tests, and can be under half the real one."]}, "run_times": {"this_property": ["r²SCAN+rVV10 finite-difference Γ-point phonons with their ground state (8 atoms, 120 k-points): 3.1 min on 16 vCPUs (AMD EPYC).", "r²SCAN DFPT permittivity and Born charges with their ground state (8 atoms, 120 k-points, 480-point k-mesh for the field's response in a reduced basis): 2.1 min on 16 vCPUs (AMD EPYC).", "r²SCAN+rVV10 single point with band energies, 2 runs (8 atoms, 120 k-points, bands at 197 k-points): 7 to 8 s each on 16 vCPUs (AMD EPYC).", "r²SCAN+rVV10 single point with band energies, 5 runs (8 atoms, 120 k-points): from 11 s (bands at 20 k-points) to 19 s (bands at 15 k-points) on 4 vCPUs (Intel Xeon), summing to 70 s.", "Together these used 92 vCPU-minutes."]}}